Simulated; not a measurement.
{"formula": "Rb3Eu(PO4)2", "space_group": "P-3m1", "property": "band gap", "method": {"name": "HSE06, without phonons or spin–orbit coupling", "program": "dft", "known_error": "We have no test on trivalent europium, whose empty 4f level may set the gap, and in our tests on three chalcogenides of divalent europium, whose gaps start from 4f levels, HSE06 was 1 to 1.5 eV narrower than the measured gap."}, "notes": ["HSE06 with spin–orbit coupling isn't set up here for magnets.", "Spin–orbit coupling, which is left out, splits a partly filled f shell, and may change this gap markedly.", "The remaining notes are on the crystal's structure and ground state.", "r²SCAN puts Eu's filled 4f levels too high, which narrows the gap of a compound of divalent Eu or closes it, and its volume can be 5% too small. It also binds trivalent Eu too weakly, by about 0.6 eV for each Eu atom beyond its usual error, in our test against measurement.", "r²SCAN can choose the wrong magnetic order, or give one to a crystal that really has none."], "caution": "The crystal's structure or ground state is in some doubt; see the notes after the results.", "structure": {"cell": {"a": 5.796, "c": 8.001}, "sites": [["Rb", "1a", 0, 0, 0], ["Rb", "2d", "1/3", "2/3", 0.2614], ["Eu", "1b", 0, 0, 0.5], ["P", "2d", "1/3", "2/3", 0.7333], ["O", "2d", "1/3", "2/3", 0.9222], ["O", "6i", 0.188, 0.812, 0.6656]], "relaxed_in": "r²SCAN", "starting_structure": "a guess, made by putting other elements into another crystal's structure, and relaxing or resizing it with learned potentials"}, "values": {"band_gap_eV": 2.89, "gap_type": "direct", "valence_top_at": "A", "conduction_bottom_at": "A", "least_direct_gap_eV": 2.89, "band_gap_with_spin_orbit_eV": null}, "ground_state": {"method": "r²SCAN", "program": "dft", "energy_above_hull_meV_per_atom": 0, "band_gap_eV": 0.53, "magnetic_order": "ferromagnetic", "kind_of_order_is_decided_in_this_method": false}, "notes_on_the_results": {"notes": ["Both edges belong to the majority spin.", "The remaining notes are on the crystal's structure and ground state.", "Its Eu has a moment of about 6 μB, which marks it as trivalent, or nearly so. The real trivalent ion has no moment in its ground state, since its orbital moment, which is left out here, cancels its spin. r²SCAN also puts its one empty majority-spin 4f level at or just above the Fermi level, which closes any real gap or makes it far too narrow.", "The magnetic order is undecided, since the lowest states are too close to rank with confidence."]}, "run_times": {"this_property": ["HSE06 single point with band energies (14 atoms, 36 k-points, bands at 4 k-points, spin-polarised): 33 s on 16 vCPUs (AMD EPYC)."]}}